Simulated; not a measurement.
{"formula": "Tl2ThSnTe4", "space_group": "P2/m", "property": "effective masses", "method": {"name": "r²SCAN+rVV10 without spin–orbit coupling or phonons, as the bare bands' conductivity masses, averaged over each edge's carriers at 300 K", "program": "The DFT code and BoltzTraP2 26.3.1", "known_error": "We have no test on the bands of thorium, whose masses depend strongly on the functional."}, "notes": ["A carrier's mass is the harmonic mean over directions.", "The distance to the next band is the least at one k-point, among the states within 0.1 eV of the edge.", "Values are capped at 50 mₑ. A heavier mass is only rough, and the interpolation's noise can make it far too light.", "In reality an actinide's 5f bands are much changed by spin–orbit coupling and by correlation, which are left out, so the figures for any edge that is made of them are only a rough guide.", "Coordinates of k are in the reciprocal axes of the conventional cell.", "The remaining notes are on the crystal's structure and ground state.", "Without spin–orbit coupling, a narrow gap in r²SCAN+rVV10 of a compound of Sb, Te, Hg or Tl can be too wide as well as too narrow.", "With spin–orbit coupling a gap in r²SCAN+rVV10 is usually too narrow, so it needn't be nearer the real one than the gap without."], "values": {"electron_mass_mₑ": 1.3, "electron_masses_by_direction_mₑ": {"along b": 0.51, "along [101]": 3.0, "at 4° from [10−1]": "over 50"}, "electron_density_of_states_mass_mₑ": 3.2, "effective_density_of_conduction_states_at_300_K_per_cm3": 1.5e+20, "conduction_bottom_at": "near k = (0.16, 0, −0.2)", "distance_to_the_next_conduction_band_eV": 0.14, "hole_mass_mₑ": 0.28, "hole_masses_by_direction_mₑ": {"along b": 0.17, "at 13° from [101]": 0.26, "at 10° from [10−1]": 1.4}, "hole_density_of_states_mass_mₑ": 0.35, "effective_density_of_valence_states_at_300_K_per_cm3": 5.3e+18, "valence_top_at": "zone-boundary point k = (0.5, 0, −0.5)", "distance_to_the_next_valence_band_eV": 0.91}, "structure": {"cell": {"a": 7.928, "b": 4.551, "c": 8.324, "beta": 107.91}, "sites": [["Tl", "1a", 0, 0, 0], ["Tl", "1e", 0.5, 0.5, 0], ["Th", "1f", 0, 0.5, 0.5], ["Sn", "1g", 0.5, 0, 0.5], ["Te", "2m", 0.2371, 0, 0.7206], ["Te", "2n", 0.2536, 0.5, 0.2803]], "relaxed_in": "r²SCAN+rVV10", "starting_structure": "a calculated one from the Alexandria database"}, "ground_state": {"method": "r²SCAN+rVV10", "program": "dft", "energy_above_hull_meV_per_atom": 10, "magnetic_order": "none"}, "notes_on_the_results": {"notes": ["The conduction band comes within 0.02 eV of its bottom at the zone-boundary point k = (0.5, 0, −0.5) too.", "Electrons, whose edge lies at a point near k = (0.16, 0, −0.2): 0.51 mₑ along b, 3.05 along [101] and over 64 at 4° from [10−1], with a harmonic mean of 1.29. Their band comes within 0.02 eV of that edge at the zone-boundary point k = (0.5, 0, −0.5), where the gap counts as direct. Their density-of-states mass, with all bands and valleys, is 3.23 mₑ. At the edge's own wavevector, the next band lies 0.39 eV higher. Among the states within 0.1 eV of the edge, that vertical distance falls to about 0.14 eV."]}, "run_times": {"this_property": ["r²SCAN+rVV10 single point with band energies, 6 runs (8 atoms, 80 k-points): from 9 s (bands at 51 k-points) to 28 s (bands at 261 k-points) on 16 vCPUs (Intel Xeon), summing to 1.8 min.", "r²SCAN+rVV10 single point with band energies (8 atoms, 80 k-points, bands at 1 k-point): 16 s on 4 vCPUs (Intel Xeon).", "BoltzTraP2, band interpolation and Boltzmann transport (8 atoms, 4 bands, 615 irreducible k-points): 25 s on 4 vCPUs (AMD EPYC).", "Together these used 32 vCPU-minutes."]}}